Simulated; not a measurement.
{"material": "amorphous Al₃₈Si₂₈Sr₂₀Hf₁₄ oxynitride with 22% N", "family": "amorphous high-κ oxides", "design": {"base": "Al", "second": "Hf", "second_percent": 14, "third": "Sr", "third_percent": 20, "fourth": "Si", "fourth_percent": 28, "nitrogen": 22}, "nominal_atomic_percent": {"Al": 15.51, "Hf": 5.71, "N": 13.02, "O": 46.17, "Si": 11.43, "Sr": 8.16}, "method": "One cell of this glass, which learned potentials quenched from the melt and DFT then relaxed. One cell's values scatter about the glass's. Springs kept the hot anions from pairing. So fast a quench leaves more disorder than a real glass has, and the composition may really crystallise or unmix. VASP then calculated the cells in r²SCAN+rVV10 at one k-point, without spin. A cell counts as relaxed if no force is over 0.15 eV/Å. A learned potential proposes how the ions follow a strain or a field, and directions in which it slides are pinned. That can leave one cell's modulus a fifth too high. The moduli are Voigt's averages, an upper bound. Neighbours are counted within 1.32 times the cation's usual distance to its three nearest anions, and their means are over the cations. The mean bond length averages each kind of bond's median. The formation energy is from the elements' crystals and molecules, whose runs had their own cutoff and k-meshes, with no correction. The electrons' responses are plain r²SCAN's. The spectrum is of independent electrons on a finer mesh, with the empty bands raised by HSE06's shift. Tauc's line is fitted where α is 30,000 to 200,000 per cm, and no gap is given where it ends well below the cells' lowest transitions. The index is at 633 nm, from ε∞ in a finite field, with that spectrum's dispersion.", "check_against_measurements": {"summary": "Against measurements on dense films and bulk glasses of oxides and oxynitrides, this method's mean error, and its root-mean-square error in a change, were: density 1% low and 5% (45 cases); Young's modulus 18% low and 21% (29 cases); index 1% high and 3% (34 cases); dielectric constant κ 3% low and 37% (76 cases); Tauc gap 13% low and 23% (31 cases, and 1 with no value). Over amorphous materials of all sorts, they were 1% high and 2% for 50 bond lengths, and 1% high and 13% for 53 coordination numbers. No formation energy or thermal conductivity was compared.", "properties": {"density": {"bar": "met", "least_change_taken_as_resolved": "12%"}, "Young's modulus": {"bar": "missed, with an error in a change of 21% (23% among films), against a bar of 11% and 64% for predicting no change", "least_change_taken_as_resolved": "26%"}, "refractive index": {"bar": "missed, with an error in a change of 4.1% among films, against a bar of 3.5% and 19% for predicting no change", "least_change_taken_as_resolved": "7%"}, "dielectric constant κ": {"bar": "missed, with an error in a change of 37% (45% among films), against a bar of 15% and 90% for predicting no change", "least_change_taken_as_resolved": "57%"}, "Tauc gap": {"bar": "missed, with an error in a change of 23%, against a bar of 9% and 39% for predicting no change", "least_change_taken_as_resolved": "26%"}, "mean bond length": {"bar": "missed, with an error in a change of 2.7% among films, against a bar of 2% and 22% for predicting no change", "least_change_taken_as_resolved": "4%"}, "mean coordination number": {"bar": "missed, with an error in a change of 13% (15% among films), against a bar of 10% and 69% for predicting no change", "least_change_taken_as_resolved": "17%"}}}, "atoms_in_the_cell": {"Al": 15, "Hf": 6, "N": 13, "O": 45, "Si": 11, "Sr": 8}, "density_g_per_cm3": 4.201, "youngs_modulus_gpa": 107.736, "mean_coordination": 4.7, "mean_bond_length_angstrom": 2.045, "formation_energy_ev_per_atom": -2.789, "static_dielectric_constant": 9.107, "refractive_index": 1.789, "tauc_gap_ev": 4.697, "bulk_modulus_gpa": 85.159, "shear_modulus_gpa": 41.786, "electronic_dielectric_constant": 3.118, "hse06_gap_between_levels_at_gamma_ev": 3.986, "failures": [], "structure_from_the_learned_potential": {"cubic_cell_side_angstrom": 11.032, "positions_angstrom": {"Al": [[2.435, 3.276, 10.113], [0.277, 5.447, 4.246], [9.247, 9.427, 2.89], [2.234, 7.292, 6.286], [8.08, 3.881, 8.272], [2.884, 6.297, 0.135], [7.474, 8.553, 4.597], [9.334, 8.89, 10.32], [6.87, 9.277, 1.3], [0.421, 0.342, 3.221], [2.67, 1.563, 1.48], [8.457, 5.799, 10.926], [4.929, 8.593, 6.163], [2.978, 10.174, 4.734], [4.474, 10.593, 2.244]], "Hf": [[10.484, 1.765, 8.621], [9.323, 3.274, 0.578], [1.846, 9.536, 0.334], [10.854, 8.64, 4.889], [1.937, 10.076, 7.763], [10.911, 6.858, 1.447]], "N": [[6.257, 3.411, 8.486], [10.57, 8.16, 2.911], [9.052, 9.592, 4.778], [6.754, 5.772, 0.48], [3.983, 2.81, 6.842], [9.765, 0.056, 2.319], [1.184, 0.374, 1.468], [4.317, 6.643, 10.022], [0.974, 5.496, 2.586], [3.073, 8.977, 6.131], [8.415, 1.896, 8.122], [8.824, 4.259, 9.903], [1.716, 7.574, 0.746]], "O": [[9.289, 2.501, 4.626], [0.252, 0.06, 8.063], [3.039, 5.687, 5.512], [0.968, 6.896, 5.063], [10.891, 2.486, 6.806], [5.326, 4.559, 4.596], [3.617, 4.094, 9.113], [3.626, 10.25, 0.734], [3.843, 1.114, 2.694], [1.988, 4.714, 0.165], [0.733, 1.617, 4.339], [9.981, 1.346, 10.787], [5.577, 8.286, 0.711], [2.734, 6.764, 7.885], [2.48, 3.197, 2.234], [7.542, 6.841, 5.02], [3.519, 0.276, 7.992], [9.58, 5.489, 4.543], [6.187, 10.722, 2.003], [3.812, 9.459, 3.4], [5.0, 7.164, 5.133], [0.977, 2.891, 9.273], [0.652, 8.507, 7.028], [0.146, 3.166, 1.29], [7.648, 8.604, 2.763], [3.771, 0.571, 5.432], [6.271, 1.032, 9.817], [4.92, 5.466, 7.311], [6.366, 9.437, 5.627], [2.347, 9.363, 9.478], [5.133, 8.083, 7.863], [8.349, 5.022, 6.945], [4.186, 6.106, 1.396], [9.518, 8.724, 8.575], [1.175, 10.116, 4.348], [5.952, 0.895, 7.199], [9.609, 7.346, 6.392], [3.306, 2.084, 10.981], [9.414, 5.243, 1.366], [11.002, 6.294, 8.395], [7.909, 9.559, 10.979], [7.697, 2.928, 1.655], [0.706, 3.993, 5.073], [9.523, 7.263, 10.92], [10.727, 9.857, 10.987]], "Si": [[10.584, 0.262, 0.824], [4.719, 3.82, 7.935], [1.34, 4.159, 1.663], [4.272, 6.798, 8.382], [4.676, 5.638, 5.55], [10.455, 7.62, 7.802], [6.737, 1.745, 8.463], [8.73, 6.06, 5.798], [4.31, 1.171, 6.864], [10.772, 2.628, 5.174], [5.397, 6.692, 0.368]], "Sr": [[4.984, 10.034, 9.787], [8.257, 10.512, 6.964], [5.725, 3.12, 0.081], [7.416, 5.168, 2.98], [1.337, 4.508, 7.469], [7.718, 1.259, 3.348], [3.257, 2.89, 4.438], [3.091, 7.137, 3.206]]}}, "structure_relaxed_by_dft": {"cubic_cell_side_angstrom": 11.022, "positions_angstrom": {"Al": [[2.434, 3.272, 10.102], [0.278, 5.444, 4.244], [9.248, 9.425, 2.897], [2.224, 7.293, 6.284], [8.073, 3.869, 8.267], [2.89, 6.289, 0.13], [7.462, 8.556, 4.583], [9.337, 8.879, 10.317], [6.876, 9.285, 1.288], [0.432, 0.348, 3.213], [2.678, 1.555, 1.475], [8.464, 5.774, 10.905], [4.917, 8.591, 6.145], [2.976, 10.176, 4.72], [4.477, 10.577, 2.247]], "Hf": [[10.459, 1.771, 8.611], [9.313, 3.254, 0.596], [1.839, 9.524, 0.326], [10.848, 8.638, 4.894], [1.924, 10.076, 7.746], [10.897, 6.848, 1.442]], "N": [[6.245, 3.412, 8.485], [10.559, 8.141, 2.91], [9.048, 9.586, 4.779], [6.761, 5.767, 0.468], [3.972, 2.817, 6.839], [9.762, 0.062, 2.319], [1.184, 0.384, 1.454], [4.323, 6.643, 10.013], [0.986, 5.495, 2.585], [3.061, 8.975, 6.117], [8.396, 1.881, 8.115], [8.825, 4.224, 9.903], [1.717, 7.567, 0.745]], "O": [[9.305, 2.531, 4.577], [0.23, 0.06, 8.065], [3.023, 5.673, 5.506], [0.953, 6.888, 5.07], [10.869, 2.499, 6.799], [5.321, 4.545, 4.591], [3.602, 4.106, 9.103], [3.617, 10.236, 0.742], [3.816, 1.092, 2.714], [1.992, 4.707, 0.164], [0.755, 1.602, 4.36], [9.973, 1.345, 10.769], [5.587, 8.289, 0.701], [2.729, 6.758, 7.874], [2.494, 3.191, 2.225], [7.531, 6.844, 5.011], [3.502, 0.28, 7.983], [9.576, 5.483, 4.548], [6.186, 10.726, 1.992], [3.841, 9.439, 3.411], [4.979, 7.156, 5.129], [0.977, 2.885, 9.261], [0.655, 8.498, 7.025], [0.153, 3.155, 1.297], [7.647, 8.609, 2.752], [3.761, 0.577, 5.428], [6.244, 1.037, 9.817], [4.913, 5.464, 7.3], [6.354, 9.436, 5.617], [2.34, 9.357, 9.458], [5.125, 8.086, 7.848], [8.331, 5.021, 6.945], [4.194, 6.103, 1.392], [9.51, 8.704, 8.574], [1.182, 10.101, 4.317], [5.934, 0.893, 7.197], [9.599, 7.344, 6.391], [3.311, 2.079, 10.965], [9.413, 5.221, 1.363], [11.007, 6.28, 8.39], [7.919, 9.572, 10.962], [7.678, 2.925, 1.667], [0.728, 3.989, 5.061], [9.513, 7.248, 10.911], [10.722, 9.84, 10.983]], "Si": [[10.576, 0.262, 0.824], [4.711, 3.824, 7.933], [1.348, 4.154, 1.663], [4.267, 6.798, 8.374], [4.662, 5.627, 5.542], [10.454, 7.608, 7.796], [6.722, 1.744, 8.459], [8.716, 6.061, 5.797], [4.297, 1.179, 6.861], [10.779, 2.633, 5.165], [5.404, 6.692, 0.362]], "Sr": [[4.966, 10.026, 9.773], [8.229, 10.457, 7.004], [5.721, 3.138, 0.086], [7.415, 5.159, 2.981], [1.355, 4.497, 7.459], [7.706, 1.259, 3.371], [3.21, 2.887, 4.449], [3.085, 7.141, 3.202]]}}, "run_times": ["melt and quench on the learned potential PET-MAD-S 1.6 (with VASP's single points, to correct its pressure), 6 runs (98 to 103 atoms): 4,845 to 5,221 s each on 4 vCPUs (AMD EPYC).", "r²SCAN+rVV10 relaxation in VASP, 6 runs (98 to 103 atoms): 314 to 1,509 s each on 16 vCPUs (AMD EPYC, Intel Xeon).", "r²SCAN response to a field in VASP, 4 runs (98 to 103 atoms): 838 to 1,613 s each on 16 vCPUs (AMD EPYC, Intel Xeon).", "r²SCAN+rVV10 force constants in VASP, 4 runs (98 to 103 atoms): 427 to 774 s each on 16 vCPUs (AMD EPYC).", "r²SCAN+rVV10 elastic constants in VASP, 6 runs (98 to 103 atoms): 950 to 1,367 s each on 16 vCPUs (AMD EPYC, Intel Xeon).", "HSE06 levels in VASP, 4 runs (98 to 103 atoms): 111 to 222 s each on 16 vCPUs (AMD EPYC, Intel Xeon).", "r²SCAN optical spectrum in VASP, 4 runs (98 to 103 atoms): 619 to 813 s each on 16 vCPUs (AMD EPYC)."]}